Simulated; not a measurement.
{"formula": "Ba4TeSe3", "space_group": "I4/mmm", "property": "refractive index and optical absorption", "method": {"name": "r²SCAN+rVV10 by independent particles, moved to HSE06's gap, without excitons, local fields, phonons or spin–orbit coupling", "program": "dft", "known_error": "In our tests on 54 crystals with direct gaps over 1.2 eV, it missed the refractive index measured below the gap by 3% on average, while Abbe numbers were about a quarter too high, and absorption near the edge was often only half the measured."}, "notes": ["If p, d or f levels of Te form a band edge, spin–orbit coupling mixes them, which can brighten a weak or forbidden transition, though not one that parity forbids, and can shrink the spread between polarisations.", "The onsets share the error of HSE06's gap. In our tests on 150 semiconductors to which it gave 1 to 4 eV, HSE06 missed the measured gap by 0.3 eV on average, and was up to about 1 eV too narrow in ionic ones.", "The remaining notes are on the crystal's structure and ground state.", "The gap in r²SCAN+rVV10 is typically 20 to 30% too narrow, by our tests.", "With spin–orbit coupling a gap in r²SCAN+rVV10 is usually too narrow, so it needn't be nearer the real one than the gap without."], "caution": "Some of these results are doubtful; see the notes after them.", "structure": {"cell": {"a": 6.726, "c": 13.414}, "sites": [["Ba", "4c", 0, 0.5, 0], ["Ba", "4e", 0, 0, 0.2583], ["Te", "2a", 0, 0, 0], ["Se", "2b", 0, 0, 0.5], ["Se", "4d", 0, 0.5, 0.25]], "relaxed_in": "r²SCAN+rVV10", "starting_structure": "a calculated one from the Alexandria database"}, "values": {"refractive_index_at_long_wavelengths": 2.23, "electronic_permittivity": 4.97, "refractive_index_at_589_nm": 2.38, "refractive_index_at_589_nm_by_polarisation": {"across c": 2.39, "along c": 2.38}, "birefringence_at_long_wavelengths": 0.001, "birefringence_at_589_nm": 0.002, "abbe_number": null, "onset_of_direct_absorption_at_1_per_μm_eV": 2.8, "onset_above_band_gap_eV": 0.19, "onset_of_direct_absorption_at_10_per_μm_eV": 3.12, "direct_absorption_at_589_nm_per_μm": 0, "efficiency_of_an_ideal_solar_cell_0.5_μm_thick_by_direct_absorption_percent": 7.1}, "ground_state": {"method": "r²SCAN+rVV10", "program": "dft", "energy_above_hull_meV_per_atom": 23, "magnetic_order": "none"}, "notes_on_the_results": {"notes": ["Every transition is moved up by 0.46 eV, which makes the least direct gap 2.61 eV, as in HSE06. That is also its band gap.", "The transition across r²SCAN+rVV10's least direct gap, at Γ, is weak: its Kane energy 2|p|²/m is 0.17 eV, as a mean over polarisations (0.25 across c and 0.00 along c). That is summed over the 3 transitions within about 0.03 eV of the lowest. The first transition at that point whose mean Kane energy is 1 eV or more lies 0.27 eV higher.", "Some polarisation reaches 1 per μm at 2.74 eV, and at 2.88 eV all of them do, a spread of 0.14 eV. By axis, it is first reached at 2.88 eV across c and 2.74 eV along c.", "Up to 10 eV, the mean ε₂, smoothed by 0.1 eV, has a peak of 7.8 at 6.4 eV.", "The mean index rises by 0.1604 from 656 to 486 nm, for an Abbe number of 8.6, which doesn't count, since the crystal absorbs at or near those wavelengths.", "Sunlight (AM1.5G) offers 4.9 mA/cm² above the band gap of 2.61 eV, of which a film 500 nm thick on a mirror, with no reflection at its front, absorbs 3.3. With only the radiative loss of a perfect absorber with that gap, a film's efficiency would be 7.1%.", "Spin–orbit coupling, which is left out, narrows the least direct gap by 0.21 eV, and may move the onsets by as much."]}, "run_times": {"this_property": ["HSE06 single point with band energies (8 atoms, 32 k-points, bands at 1 k-point): 13 s on 16 vCPUs (Intel Xeon).", "r²SCAN+rVV10 single point with independent-particle optics (8 atoms, 75 k-points, 124 bands, k·p interpolation between the k-points): 73 s on 4 vCPUs (Intel Xeon).", "r²SCAN+rVV10 single point with independent-particle optics (8 atoms, 75 k-points, 1 k-point for the optics, 38 empty bands): 43 s on 4 vCPUs (Intel Xeon).", "Together these used 11 vCPU-minutes."]}}